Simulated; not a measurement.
{"formula": "AgMnS2", "space_group": "P6_3/mmc", "property": "magnetic moments under pressure", "method": {"name": "r²SCAN, from cells of slightly less and more volume with the shape and atoms relaxed, at 0 K", "program": "dft", "known_error": "In our tests of r²SCAN on three strongly magnetic metals, the net moment's fall with pressure was within 12% of the measured one in two of them, but three times too small in YFe₂, and in 29 crystals whose d ln m/d ln V was 1 or more, another meta-GGA found no magnetic order in half, and typically differed by a factor of two in the rest."}, "notes": ["The remaining notes are on the crystal's structure and ground state.", "Without a U, r²SCAN can turn an insulating sulfide or selenide with moments into a metal, as r²SCAN did GaV₄S₈ in our tests, though most such metals had no gap in HSE06 either.", "r²SCAN can give a metal moments that are too large, or that the real one lacks, and can choose the wrong order."], "caution": "Some of these results are doubtful; see the notes after them.", "values": {"log_moment_slope_with_log_volume": 0.57, "hydrostatic_bulk_modulus_GPa": 56.4}, "structure": {"cell": {"a": 3.55, "c": 14.707}, "sites": [["Ag", "2c", "1/3", "2/3", 0.25], ["Mn", "2a", 0, 0, 0], ["S", "4f", "1/3", "2/3", 0.0895]], "relaxed_in": "r²SCAN", "starting_structure": "a calculated one from the Alexandria database"}, "ground_state": {"method": "r²SCAN", "program": "dft", "energy_above_hull_meV_per_atom": 32, "magnetic_order": "antiferromagnetic", "kind_of_order_is_decided_in_this_method": false}, "notes_on_the_results": {"notes": ["With 2% less and more volume (steps of 0.02 in ln V), and the shape and atoms relaxed, in the same magnetic order, the pressure changes by +1.17 and −1.09 GPa, which is a bulk modulus of 56.4 GPa. Each 1% of volume changes a by 0.48% and c by 0.05%.", "The integral of the spin density's size, which is 1.08 μB per atom, changes by −1.14% when squeezed and by +1.13% when stretched, so d ln m/d ln V is 0.57.", "Its elastic constants didn't settle whether the structure is mechanically stable, and these results are for it with its symmetry kept.", "The remaining notes are on the crystal's structure and ground state.", "The magnetic order is undecided, since the lowest states are too close to rank with confidence.", "The Mn ions lie on a symmetry axis and, by a rough count from the net moment, may have their d level partly filled, and no run started from a Jahn–Teller distortion that alternates from ion to ion. So r²SCAN could have missed a gap that needs such a distortion, or an order of the orbitals or charges."]}, "run_times": {"this_property": ["r²SCAN relaxation in a fixed cell, 5 runs (8 atoms, 784 k-points, spin-polarised, 2 steps): 12 to 20 s each on 16 vCPUs (Intel Xeon), summing to 81 s."]}}